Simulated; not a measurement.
{"step": "H2* + O* → OH* + H*", "face": "β-Mo₂N(001)", "about": "Part of a network of reactions for the thermal atomic layer deposition of Mo2N on itself. The slab was cut from the crystal at rev-vdW-DF2's lattice (a = 4.244, c = 7.987 Å), and is 10.3 Å thick, with its lowest 67% of atoms held and Mo and N outermost. In rev-vdW-DF2 it had the lowest surface energy of 12 endings with the film's own formula, of 8 low-index faces that aren't polar, each in its smallest cell. In rev-vdW-DF2's tests of this slab with Cl, CO and an adatom, a finer k-mesh than the energies' moved an energy of adsorption by up to 0.03 eV (1.3%), a wider cell (where the site was the same) by 0.01 eV (0.4%), and more held layers by 0.01 eV (0.6%), where the percentages are of those energies' mean size. In rev-vdW-DF2 3.5% of the bulk crystal's phonon modes are imaginary, down to 125i cm⁻¹, so it may distort, though this slab didn't. By that functional's static energies this ending would take up more N wherever the film is stable, so a lone fragment here binds to a face that would probably be partly covered. Vibrations are taken on a rigid slab, so by the reduced mass the stretch of a bond to one of its N, other than H's, can be a quarter or more too low. The film is taken to be this form of the crystal, though it may grow in another, or be amorphous.", "method": "Plane-wave PAW DFT in our DFT code. rev-vdW-DF2 made the structures and vibrations, from starts that learned potentials proposed, and r²SCAN+rVV10, optB88-vdW and RPBE are single points on those structures. optB88-vdW is close kin to rev-vdW-DF2, so their agreement shows little, and RPBE has no dispersion, so it binds large fragments too weakly. A star marks what is adsorbed. Each fragment is alone in its cell on a clean face, where a film that grows is crowded and rough. Energies are electronic, with no zero-point energy unless they say so. The slab is Mo72N36, with its lowest 72 atoms held, in a cell of 1.08 nm² by 25 Å, with a dipole correction. Its k-mesh is 2×2 shifted for structures and 3×3 shifted for energies, which are extrapolated from a Gaussian smearing of 0.2 eV. Each energy had a search for lower electronic states. rev-vdW-DF2's also tested for a magnet, and the other methods have spin only where it found one. Wavenumbers are with the slab held still, so by the reduced mass the stretch of a bond to one of its atoms is too low, by up to about half where that atom is much the lighter. Reactants and products are each at their lowest found, and apart, from runs that aren't among those timed here. For a metal complex that any cycle doses, a whole silane, H2, O2, O3 and N2O, that is only among the forms in which it lands from the gas. Atoms count as bonded within 1.22 times the sum of their covalent radii plus 0.1 Å, and hollows of different stacking aren't told apart.", "search": "The learned potential PET-MAD began 18 scans and 40 guesses with the bonds half made, and refined the lowest, which it also tried at 24 other places. Another learned potential climbed from 32 copies of the lowest tops. DFT tried 2 of the lowest paths, and a lower one may exist. Moves between sites and conformers are taken to be faster than the step. One calculator jumped between all these structures, which is the likely cause of any warning on its trajectory's energy.", "known_errors": ["Against 15 barriers of small molecules on Ru, Rh, Ir and NiAl, derived from measurements (three are those of functionals that match molecular beams, one of them RPBE), the mean absolute error was 0.41 eV (46% of the mean size) in rev-vdW-DF2, 0.50 (55%) in r²SCAN+rVV10, 0.35 (39%) in optB88-vdW and 0.16 (18%) in RPBE. On average rev-vdW-DF2 put the 7 from the gas 0.56 eV (77%) too low, the 5 splittings on the surface 0.29 eV (31%) too low and the 3 recombinations 0.28 eV (22%) too high. In rev-vdW-DF2, 29 differences between them of over 0.2 eV (0.87 on average) were 58% off, and 86% had the right sign. So rev-vdW-DF2 missed our pass mark (0.2 eV and 25%, with differences under 50% off and 85% right in sign). RPBE met it. Trends between faces are barely tested. No measured case had a halogen, a precursor or a large ligand, or was on Mo or a silicide.", "A random 162 steps were searched again on PET-MAD alone, about three times as hard and from another seed. In rev-vdW-DF2 its top was over 0.1 eV lower (about 14% of a typical barrier) in 24, and that much higher in 11. Only 10 of the lower ones were converged saddles that lead to the products, and those were at most 0.5 eV lower.", "As a test of the program alone, VASP made r²SCAN+rVV10 single points on the same structures for 1099 steps of smaller fragments without spin. Its barriers differed from our DFT code's by a mean 0.004 eV (0.6% of their mean size), and by at most 0.03."], "outcome": "The top is a saddle that was converged on DFT's forces, with a negative curvature along its mode. DFT relaxations from its two sides gave the structures before and after it. Those could stop at 0.05 eV/Å, so either may be a shelf and no true minimum.", "top_above_the_reactants_eV": {"rev-vdW-DF2": 0.55, "r²SCAN+rVV10": 0.58, "optB88-vdW": 0.57, "RPBE": 0.54, "range": "0.04 eV, 7% of their mean size (0.03 eV without RPBE)"}, "reaction_energy_eV": {"rev-vdW-DF2": -0.01, "r²SCAN+rVV10": 0.01, "optB88-vdW": 0.07, "RPBE": -0.04, "range": "0.11 eV, of values near zero (0.08 eV without RPBE)", "signs": "differ, but only by RPBE's"}, "rates": {"about": "By transition-state theory, at kT/h over the highest in free energy of the top and the two sides, with no tunnelling, diffusion or count of equivalent paths. Where two fragments meet, a constant is per site, and is to be multiplied by both coverages. The adsorbate's atoms vibrate harmonically on a rigid slab, with imaginary modes and those under 50 cm⁻¹ raised to that, which understates the entropy of what is loosely bound.", "°C": [200, 300, 400], "forward": {"rev-vdW-DF2_zero_point_change_to_the_top_eV": -0.04, "rev-vdW-DF2_prefactor_over_the_top_at_300_°C_per_s": "4.7e+12", "log10_rate_constant_per_s": {"rev-vdW-DF2": [7.3, 8.2, 8.9], "r²SCAN+rVV10": [7.0, 8.0, 8.7], "optB88-vdW": [7.0, 8.0, 8.7], "RPBE": [7.4, 8.3, 9.0], "range": [0.4, 0.3, 0.3], "range_without_RPBE": [0.3, 0.2, 0.2]}}, "backward": {"rev-vdW-DF2_zero_point_change_to_the_top_eV": -0.05, "rev-vdW-DF2_prefactor_over_the_top_at_300_°C_per_s": "4.6e+12", "log10_rate_constant_per_s": {"rev-vdW-DF2": [7.2, 8.2, 8.8], "r²SCAN+rVV10": [7.1, 8.1, 8.8], "optB88-vdW": [7.9, 8.7, 9.3], "RPBE": [7.1, 8.1, 8.8], "range": [0.8, 0.6, 0.5], "range_without_RPBE": [0.8, 0.6, 0.5]}}}, "in_rev-vdW-DF2": {"apart": {"H2*": "H to 1 Mo (×2)", "O*": "O to 3 Mo", "H*": "H to 4 Mo", "OH*": "O to 2 Mo"}, "along_the_path": {"before": {"eV_against_the_top_on_the_structures_mesh": -0.25, "parting_H1–H2_Å": 0.82, "forming_H2–O3_Å": 2.51, "bonded": "H to 1 Mo (×2); O to 2 Mo"}, "top": {"eV_against_the_top_on_the_structures_mesh": 0.0, "parting_H1–H2_Å": 0.94, "forming_H2–O3_Å": 1.4, "bonded": "H to 1 Mo (×2); O to 2 Mo"}, "after": {"eV_against_the_top_on_the_structures_mesh": -0.5, "parting_H1–H2_Å": 1.89, "forming_H2–O3_Å": 0.99, "bonded": "H to 1 Mo; O to 2 Mo"}}, "at_the_top": {"bonds_to_the_slab_Å": {"H1–Mo(s)": [1.92], "H2–Mo(s)": [2.17], "O3–Mo(s)": [2.04, 2.07]}, "own_bonds_Å": {"H1–H2": 0.94}, "bader_charge_e": -1.03, "bader_charges_e": {"H1": -0.31, "H2": 0.31, "O3": -1.03}, "work_function_eV": {"clean": 4.15, "with_it": 4.35}, "d_band_centre_of_the_bonded_atoms_when_clean_eV": -0.32, "largest_move_of_a_slab_atom_Å": 0.2, "wavenumbers_cm-1": "898i 248 268 486 537 894 1101 1451 1842", "structure_Å": "H1 0.00 0.00 1.63; H2 -0.79 0.48 1.44; O3 -2.05 1.02 1.18; Mo(s) 0.31 -0.36 -0.23; Mo(s) -2.67 -0.28 -0.27; Mo(s) -2.56 2.49 -0.19"}}, "run_times": ["a search for a fragment's poses with the learned potential PET-MAD (110 atoms): 193 s on 16 vCPUs (Intel Xeon).", "a search for a step's saddles with the learned potential PET-MAD (111 atoms): 1,467 s on 16 vCPUs (AMD EPYC).", "rev-vdW-DF2 search for a saddle and its ends in our DFT code, with the learned potential PET-MAD choosing the steps (111 atoms): 1,228 s on 16 vCPUs (Intel Xeon).", "rev-vdW-DF2 relaxation of a slab in our DFT code (108 atoms): 56 s on 16 vCPUs (AMD EPYC).", "rev-vdW-DF2 single point on a slab in our DFT code, with a search for lower electronic states, 3 runs (108 to 111 atoms): 35 to 542 s each on 16 vCPUs (AMD EPYC, Intel Xeon).", "r²SCAN+rVV10 single point on a slab in our DFT code, with a search for lower electronic states, 2 runs (108 to 111 atoms): 332 to 360 s each on 16 vCPUs (AMD EPYC, Intel Xeon).", "optB88-vdW single point on a slab in our DFT code, with a search for lower electronic states, 2 runs (108 to 111 atoms): 64 to 247 s each on 16 vCPUs (AMD EPYC, Intel Xeon).", "RPBE single point on a slab in our DFT code, with a search for lower electronic states, 2 runs (108 to 111 atoms): 163 to 180 s each on 16 vCPUs (Intel Xeon).", "searches for saddles and their ends with a learned potential, and not DFT (111 atoms): 20 s on one shared H100.", "rev-vdW-DF2 force constants of an adsorbate by finite differences in our DFT code (111 atoms): 657 s on 16 vCPUs (Intel Xeon)."]}